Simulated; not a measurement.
{"step": "SiH2N(CH3)2* → SiHN(CH3)2* + H*", "face": "TaSi₂(10-12)", "about": "Part of a network of reactions for the thermal atomic layer deposition of TaSi2 on itself. The slab was cut from the crystal at rev-vdW-DF2's lattice (a = 4.800, c = 6.586 Å), and is 7.6 Å thick, with its lowest 52% of atoms held and Si outermost. In rev-vdW-DF2 it had the lowest surface energy of 24 endings of 6 low-index faces that aren't polar, each in its smallest cell, at chemical potentials midway between those of the film's equilibria with its two neighbouring solids. In rev-vdW-DF2's tests of this slab with Cl, CO and an adatom, a finer k-mesh than the energies' moved an energy of adsorption by up to 0.009 eV (0.6%), a wider cell (where the site was the same) by 0.01 eV (0.7%), and more held layers by 0.06 eV (3.8%), where the percentages are of those energies' mean size.", "method": "Plane-wave PAW DFT in our DFT code. rev-vdW-DF2 made the structures and vibrations, from starts that learned potentials proposed, and r²SCAN+rVV10, optB88-vdW and RPBE are single points on those structures. optB88-vdW is close kin to rev-vdW-DF2, so their agreement shows little, and RPBE has no dispersion, so it binds large fragments too weakly. A star marks what is adsorbed. Each fragment is alone in its cell on a clean face, where a film that grows is crowded and rough. Energies are electronic, with no zero-point energy unless they say so. The slab is Ta27Si60, with its lowest 45 atoms held, in a cell of 1.53 nm² by 25 Å, with a dipole correction. Its k-mesh is 2×2 shifted for structures and 3×3 shifted for energies, which are extrapolated from a Gaussian smearing of 0.2 eV. Each energy had a search for lower electronic states. rev-vdW-DF2's also tested for a magnet, and the other methods have spin only where it found one. Wavenumbers are with the slab held still, so by the reduced mass the stretch of a bond to one of its atoms is too low, by up to about half where that atom is much the lighter. Reactants and products are each at their lowest found, and apart, from runs that aren't among those timed here. Atoms count as bonded within 1.22 times the sum of their covalent radii plus 0.1 Å, and hollows of different stacking aren't told apart.", "search": "The learned potential PET-MAD began 18 scans and 40 guesses with the bonds half made, and refined the lowest, which it also tried at 24 other places. Another learned potential climbed from 32 copies of the lowest tops. DFT tried 3 of the lowest paths, and a lower one may exist. Moves between sites and conformers are taken to be faster than the step. One calculator jumped between all these structures, which is the likely cause of any warning on its trajectory's energy.", "known_errors": ["Against 15 barriers of small molecules on Ru, Rh, Ir and NiAl, derived from measurements (three are those of functionals that match molecular beams, one of them RPBE), the mean absolute error was 0.41 eV (46% of the mean size) in rev-vdW-DF2, 0.50 (55%) in r²SCAN+rVV10, 0.35 (39%) in optB88-vdW and 0.16 (18%) in RPBE. On average rev-vdW-DF2 put the 7 from the gas 0.56 eV (77%) too low, the 5 splittings on the surface 0.29 eV (31%) too low and the 3 recombinations 0.28 eV (22%) too high. In rev-vdW-DF2, 29 differences between them of over 0.2 eV (0.87 on average) were 58% off, and 86% had the right sign. So rev-vdW-DF2 missed our pass mark (0.2 eV and 25%, with differences under 50% off and 85% right in sign). RPBE met it. Trends between faces are barely tested. No measured case had a halogen, a precursor or a large ligand, or was on Mo or a silicide.", "A random 162 steps were searched again on PET-MAD alone, about three times as hard and from another seed. In rev-vdW-DF2 its top was over 0.1 eV lower (about 14% of a typical barrier) in 24, and that much higher in 11. Only 10 of the lower ones were converged saddles that lead to the products, and those were at most 0.5 eV lower.", "As a test of the program alone, VASP made r²SCAN+rVV10 single points on the same structures for 1099 steps of smaller fragments without spin. Its barriers differed from our DFT code's by a mean 0.004 eV (0.6% of their mean size), and by at most 0.03."], "outcome": "The top is a saddle that was converged on DFT's forces, with a negative curvature along its mode. DFT relaxations from its two sides gave the structures before and after it. Those could stop at 0.05 eV/Å, so either may be a shelf and no true minimum.", "top_above_the_reactants_eV": {"rev-vdW-DF2": 0.43, "r²SCAN+rVV10": 0.46, "optB88-vdW": 0.55, "RPBE": 0.45, "range": "0.12 eV, 25% of their mean size (0.12 eV without RPBE)"}, "reaction_energy_eV": {"rev-vdW-DF2": -0.06, "r²SCAN+rVV10": -0.08, "optB88-vdW": 0.08, "RPBE": 0.09, "range": "0.17 eV, of values near zero (0.16 eV without RPBE)", "signs": "differ"}, "rates": {"about": "By transition-state theory, at kT/h over the highest in free energy of the top and the two sides, with no tunnelling, diffusion or count of equivalent paths. Where two fragments meet, a constant is per site, and is to be multiplied by both coverages. The adsorbate's atoms vibrate harmonically on a rigid slab, with imaginary modes and those under 50 cm⁻¹ raised to that, which understates the entropy of what is loosely bound.", "°C": [200, 300, 400], "forward": {"rev-vdW-DF2_zero_point_change_to_the_top_eV": -0.1, "rev-vdW-DF2_prefactor_over_the_top_at_300_°C_per_s": "7.3e+12", "log10_rate_constant_per_s": {"rev-vdW-DF2": [9.3, 10.0, 10.5], "r²SCAN+rVV10": [8.9, 9.6, 10.2], "optB88-vdW": [8.0, 8.9, 9.5], "RPBE": [9.0, 9.8, 10.3], "range": [1.3, 1.1, 1.0], "range_without_RPBE": [1.3, 1.1, 1.0]}}, "backward": {"rev-vdW-DF2_zero_point_change_to_the_top_eV": -0.05, "rev-vdW-DF2_prefactor_over_the_top_at_300_°C_per_s": "1.4e+13", "log10_rate_constant_per_s": {"rev-vdW-DF2": [8.4, 9.3, 9.9], "r²SCAN+rVV10": [7.8, 8.8, 9.5], "optB88-vdW": [8.6, 9.5, 10.1], "RPBE": [9.7, 10.4, 10.9], "range": [1.9, 1.6, 1.4], "range_without_RPBE": [0.8, 0.7, 0.6]}}}, "in_rev-vdW-DF2": {"apart": {"SiH2N(CH3)2*": "N to 1 Si; Si to 1 Si and 1 Ta", "SiHN(CH3)2*": "N to 1 Si; Si to 1 Si and 2 Ta", "H*": "H to 1 Si and 1 Ta"}, "along_the_path": {"before": {"eV_against_the_top_on_the_structures_mesh": -0.25, "parting_Si10–H11_Å": 1.63, "bonded": "N to 1 Si; Si to 1 Si and 2 Ta; H to 1 Ta"}, "top": {"eV_against_the_top_on_the_structures_mesh": 0.0, "parting_Si10–H11_Å": 2.18, "bonded": "N to 1 Si; Si to 1 Si and 2 Ta; H to 1 Ta"}, "after": {"eV_against_the_top_on_the_structures_mesh": -0.22, "parting_Si10–H11_Å": 2.93, "bonded": "N to 1 Si; Si to 1 Si and 2 Ta; H to 1 Si and 1 Ta"}}, "at_the_top": {"bonds_to_the_slab_Å": {"N5–Si(s)": [1.95], "Si10–Si(s)": [2.56], "Si10–Ta(s)": [2.62, 2.64], "H11–Ta(s)": [1.86]}, "own_bonds_Å": {"C1–N5": 1.49, "N5–C6": 1.48, "N5–Si10": 1.93, "Si10–H12": 1.5}, "bader_charge_e": -0.78, "bader_charges_e": {"C1": 0.28, "N5": -1.49, "C6": 0.29, "Si10": 1.0}, "work_function_eV": {"clean": 4.94, "with_it": 4.23}, "d_band_centre_of_the_bonded_atoms_when_clean_eV": 0.62, "largest_move_of_a_slab_atom_Å": 0.15, "wavenumbers_cm-1": "693i 99 102 131 185 203 211 237 302 315 347 432 506 515 543 744 882 1003 1071 1101 1144 1201 1379 1407 1424 1426 1443 1448 1578 2060 2919 2928 2990 2994 3014 3025", "structure_Å": "C1 0.00 0.00 2.70; H2 -0.49 -0.18 3.67; H3 0.10 -0.95 2.16; H4 1.00 0.43 2.88; N5 -0.82 0.95 1.90; C6 -0.93 2.22 2.66; H7 0.07 2.64 2.83; H8 -1.43 2.02 3.62; H9 -1.53 2.95 2.09; Si10 -2.39 0.17 1.10; H11 -2.67 2.27 0.56; H12 -3.29 0.05 2.30; Si(s) -0.22 1.02 0.05; Ta(s) -2.67 1.52 -1.15; Ta(s) -1.32 -1.34 -0.76"}}, "run_times": ["a search for a fragment's poses with the learned potential PET-MAD (99 atoms): 496 s on 16 vCPUs (AMD EPYC).", "a search for a step's saddles with the learned potential PET-MAD (99 atoms): 700 s on 16 vCPUs (Intel Xeon).", "rev-vdW-DF2 search for a saddle and its ends in our DFT code, with the learned potential PET-MAD choosing the steps (99 atoms): 794 s on 16 vCPUs (AMD EPYC).", "rev-vdW-DF2 relaxation of a slab in our DFT code (87 atoms): 36 s on 16 vCPUs (AMD EPYC).", "rev-vdW-DF2 single point on a slab in our DFT code, with a search for lower electronic states, 3 runs (87 to 99 atoms): 24 to 1,590 s each on 16 vCPUs (AMD EPYC, Intel Xeon).", "r²SCAN+rVV10 single point on a slab in our DFT code, with a search for lower electronic states, 2 runs (87 to 99 atoms): 135 to 233 s each on 16 vCPUs (AMD EPYC).", "optB88-vdW single point on a slab in our DFT code, with a search for lower electronic states, 2 runs (87 to 99 atoms): 43 to 106 s each on 16 vCPUs (AMD EPYC).", "RPBE single point on a slab in our DFT code, with a search for lower electronic states, 2 runs (87 to 99 atoms): 48 to 75 s each on 16 vCPUs (AMD EPYC).", "searches for saddles and their ends with a learned potential, and not DFT (99 atoms): 7 s on one shared H100.", "rev-vdW-DF2 force constants of an adsorbate by finite differences in our DFT code, 2 runs (99 atoms): 1,717 to 4,543 s each on 16 vCPUs (Intel Xeon)."]}